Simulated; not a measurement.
{"formula": "NbNi2S3", "space_group": "P2_1/m", "property": "band gap", "method": {"name": "HSE06, without phonons or spin–orbit coupling", "program": "dft", "known_error": "In our tests HSE06 closed several narrow gaps, of up to 0.3 eV, and an optical one of 0.75 eV. A zero can also be false where the real crystal has a lower symmetry."}, "notes": ["The calculation keeps the crystal's symmetry, so it could miss a gap that needs orbitals or charges to order, or atoms to pair."], "values": {"band_gap_eV": 0.0}, "structure": {"cell": {"a": 6.475, "b": 3.483, "c": 9.205, "beta": 100.33}, "sites": [["Ni", "2e", 0.0718, 0.25, 0.4222], ["Ni", "2e", 0.5892, 0.25, 0.0876], ["Nb", "2e", 0.231, 0.25, 0.7058], ["S", "2e", 0.5764, 0.25, 0.84], ["S", "2e", 0.732, 0.25, 0.4964], ["S", "2e", 0.9447, 0.25, 0.1726]], "relaxed_in": "r²SCAN+rVV10", "starting_structure": "a calculated one from the Alexandria database"}, "ground_state": {"method": "r²SCAN+rVV10", "program": "dft", "energy_above_hull_meV_per_atom": 114, "band_gap_eV": 0.0, "magnetic_order": "none"}, "run_times": {"this_property": ["HSE06 single point with band energies (12 atoms, 80 k-points, bands at 8 k-points): 44 s on 16 vCPUs (AMD EPYC).", "HSE06 single point (12 atoms, 80 k-points): 25 s on 16 vCPUs (AMD EPYC).", "Together these used 18 vCPU-minutes."]}}